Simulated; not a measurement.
{"formula": "InPO4", "space_group": "Cmcm", "property": "point defect", "of": {"defect": "O vacancy", "site": ["O", "8f", 0, 0.2537, 0.0609]}, "method": {"name": "r²SCAN supercell at one k-point, searched from several starting structures in PBEsol, corrected for its size, and set against HSE06's band edges", "program": "VASP 6.6.1, with our DFT code for the band edges and the permittivity, and pydefect 0.10.1 for the correction", "known_error": "Seven anion vacancies' levels were 0.6 eV from measured ones on average; formation energies were 0.5 eV off for Schottky and Frenkel pairs, nearly all in halides, and a like calculation of neutral oxygen vacancies was 0.8 eV off."}, "notes": ["The remaining notes are on the crystal's structure and ground state.", "The gap in r²SCAN is typically 20 to 30% too narrow, by our tests."], "caution": "Some of these results are doubtful; see the notes after them.", "values": {"host_band_gap_eV": 4.46, "stable_charges": [2, 1, 0], "further_charges_may_be_stable": true, "transition_levels": [{"charges": "+2/+1", "above_valence_band_eV": 1.5, "below_conduction_band_eV": 2.96}, {"charges": "+1/0", "above_valence_band_eV": 1.77, "below_conduction_band_eV": 2.69}], "formation_energy_with_fermi_level_at_valence_band_top_eV": {"+2": -2.21, "+1": -0.71, "0": 1.06}, "formation_energy_with_fermi_level_in_mid_gap_eV": 1.06, "growth_for_these_energies": {"favours_the_defect": "most", "chemical_potentials_from_elements_at_0_K_eV": {"O": -3.19}, "in_equilibrium_with": ["solid InP from the Materials Project"]}, "opposite_growth": {"chemical_potentials_from_elements_at_0_K_eV": {"O": -1.1}, "in_equilibrium_with": ["O₂ gas at 1000 K and 1 bar"], "adds_to_formation_energy_eV": 2.09}, "unpaired_electrons": {"+2": 0, "+1": 1, "0": 0}, "capture_of_a_carrier": {"charge_before": 1, "captures": "electron", "zero_phonon_line_eV": 2.69, "relaxation_energy_eV": 1.78, "mean_phonon_energy_meV": 61, "huang_rhys_factor": 29.1, "classical_barrier_to_nonradiative_capture_eV": 0.11, "emission_peak_if_radiative_eV": 0.9, "emission_width_at_300_K_eV": 0.86}}, "structure": {"cell": {"a": 5.334, "b": 8.029, "c": 6.813}, "sites": [["In", "4a", 0, 0, 0], ["P", "4c", 0, 0.3528, 0.25], ["O", "8f", 0, 0.2537, 0.0609], ["O", "8g", 0.239, 0.4666, 0.25]], "relaxed_in": "r²SCAN", "starting_structure": "a measured one from the Crystallography Open Database"}, "ground_state": {"method": "r²SCAN", "program": "our DFT code", "energy_above_hull_meV_per_atom": 0, "magnetic_order": "none"}, "notes_on_the_results": {"notes": ["Charges from +2 to 0 were calculated, in a supercell of 96 atoms whose images lie 10.7 Å apart. There, at one mean-value k-point, away from Γ, VASP relaxed six defect structures with PBEsol, and then, with r²SCAN, the best at each charge that the defect held. A relaxation stops, often at its first step in the second functional, once it is predicted to gain under 4 meV more in the first or 8 meV in the second, and that gain is counted. One that runs out of steps may have up to 50 meV left. The size correction (after Kumagai and Oba) uses a static permittivity of 6.1 to 11.8 by axis. Of two sites it is on the one that is lowest at a charge of +2, by 0.21 eV in PBEsol. Its other charges were started only there, and on another site its levels may differ.", "Aligned by the mean electrostatic potential, HSE06's valence-band top lies 0.84 eV below r²SCAN's, and its conduction-band bottom 0.30 eV above r²SCAN's, whose gap is 3.32 eV with the supercell's settings. Unless it is said below, a deep level stays put while those edges move, so its depth changes by that edge's shift.", "At a charge of +2, its nearest P (at first 1.51 Å away) moves about 0.55 Å outwards. At a charge of +1, with one unpaired electron and 57% of the atoms' spin on one P and one O, its nearest P (at first 1.51 Å away) moves about 0.05 Å outwards. At a charge of 0, its nearest P (at first 1.51 Å away) moves about 0.2 Å inwards.", "At a charge of +1 the defect can capture an electron from the conduction-band bottom, which frees 2.69 eV. The atoms then move, by 5.5 amu^½ Å in mass-weighted distance, and give 1.78 eV to phonons, so the emission peaks at 0.90 eV. Of that relaxation, 0.37 eV is the correction for the cell's size, mostly for the ions' polarisation beyond it. The motion and its forces are only those within the cell. By the forces that set off that motion, the phonons' mean energy is 61 meV, and so the Huang–Rhys factor is 29. That makes the band 0.78 eV wide at half its height in the cold, and 0.86 eV at 300 K. The two states' parabolas cross 0.11 eV up, which is the classical barrier to capture without light. Any error in HSE06's gap passes into these energies. Stiff modes rule the phonons' mean energy, so the Huang–Rhys factor is a lower bound. In our tests in GaN, this method's emission peaks were 0.15 to 0.9 eV too low.", "No run was made at a negative charge, since the search stops where PBEsol shows no level of the defect's own for more electrons, so such a state isn't ruled out.", "At a charge of +2, the P that has lost its O may regain a fourth bond by sharing an anion from nearby. Two thirds of such vacancies relaxed to that form in our runs, but no starting structure had it, and this one may have missed it. Of eight that missed it and were repeated in a larger supercell, two reached it there, in zircon-type YVO₄ and ScVO₄, and their energies fell by 1.7 and 1.0 eV. So here the energy at +2 may be too high, and a level too low or missing.", "O₂ is taken as no richer than at 1000 K and 1 bar, and all else is at 0 K. With the Fermi level less than 1.11 eV above the valence-band top its energy is below zero, so it would form until it had pushed the Fermi level back.", "HSE06 often makes so wide a gap too narrow, by a few tenths of an eV or, in the widest, by over 2 eV, so levels may lie further from one edge or both than is given, and one just inside the true gap may be missed. The edges' error also passes into the formation energies of charged states, and of those with a shallow or localised carrier."]}, "run_times": {"this_property": ["Our DFT code, r²SCAN single point (12 atoms, 60 k-points): 4 s on 4 vCPUs (AMD EPYC).", "Our DFT code, HSE06 single point with band energies (12 atoms, 48 k-points, bands at 1 k-point): 19 s on 16 vCPUs (AMD EPYC).", "Our DFT code, r²SCAN single point with band energies (12 atoms, 180 k-points, bands at 4 k-points): 6 s on 4 vCPUs (AMD EPYC).", "Our DFT code, r²SCAN DFPT Γ-point phonons, permittivity and Born charges with their ground state (12 atoms, 60 k-points, further k-points of its own for the field's response): 15 s on 16 vCPUs (AMD EPYC).", "pydefect, finite-size charge corrections, 8 runs: 2 to 4 s each on 4 vCPUs (AMD EPYC), summing to 22 s.", "Its runs, timed or not, include those on the perfect crystal, and any on an element, but not those behind its hull of competing phases."]}}